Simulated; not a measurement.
{"formula": "In2SeS2", "space_group": "P-3m1", "property": "point defect", "of": {"defect": "Se vacancy"}, "method": {"name": "DD-RSH-CAM supercell at one k-point, with the atoms held where r²SCAN+rVV10 left them after a search in PBEsol, and corrected for its size", "program": "VASP 6.6.1, with our DFT code for the band gap and the permittivities, and pydefect 0.10.1 for the correction", "known_error": "Seven anion vacancies' levels were 0.2 eV from measured ones on average."}, "notes": ["A shallow level's depth isn't the hybrid's own, since the model takes its mass and permittivity from the study in r²SCAN."], "caution": "Some of these results are doubtful; see the notes after them.", "values": {"host_band_gap_eV": 1.3, "stable_charges": [2, 1, 0], "further_charges_may_be_stable": true, "transition_levels": [{"charges": "+2/+1", "above_valence_band_eV": 1.3, "below_conduction_band_eV": 0.0, "kind": "shallow donor"}, {"charges": "+1/0", "above_valence_band_eV": 1.3, "below_conduction_band_eV": 0.0, "kind": "shallow donor"}]}, "structure": {"cell": {"a": 3.854, "c": 9.186}, "sites": [["In", "2d", "1/3", "2/3", 0.2049], ["Se", "1a", 0, 0, 0], ["S", "2d", "1/3", "2/3", 0.6649]], "relaxed_in": "r²SCAN+rVV10", "starting_structure": "a calculated one from the Alexandria database"}, "ground_state": {"method": "r²SCAN+rVV10", "program": "our DFT code", "energy_above_hull_meV_per_atom": 35, "magnetic_order": "none"}, "notes_on_the_results": {"notes": ["By its imaginary polar vibration the perfect crystal would distort at 0 K, and these numbers are for the undistorted form.", "Charges from +2 to 0 were calculated, in a supercell of 50 atoms whose images lie 10.2 Å apart. There, at one mean-value k-point, away from Γ, VASP relaxed six defect structures with PBEsol, and then, with r²SCAN+rVV10, the best at each charge that the defect held. A relaxation stops, often at its first step in the second functional, once it is predicted to gain under 4 meV more in the first or 8 meV in the second, and that gain is counted. One that runs out of steps may have up to 50 meV left. The size correction (after Kumagai and Oba) uses a static permittivity taken as 8 to over 200 by axis. In our DFT code's perturbation theory with r²SCAN a polar vibration is imaginary, at 56i cm⁻¹, so the crystal has no static permittivity of its own, and that vibration is taken as real and very soft.", "VASP then ran DD-RSH-CAM on two of the defect's structures and on the perfect cell, with the atoms held. Those are the states that were stable in r²SCAN or might become so, and the hybrid hasn't tested any other charge. The valence-band top is the perfect cell's highest level, moved by r²SCAN's step from its k-point to the true top, and the gap of 1.3 eV is DD-RSH-CAM's by our DFT code. DD-RSH-CAM's share of exact exchange falls from 100% at short range to 13% at long range, which is the inverse of the crystal's electronic permittivity, and is half way between at 0.4 Å.", "As the Fermi level rises through the gap, the defect's charge goes from +2 to +1, then 0. (+2/+1) is shallow: no deeper state of its electron was found, and a hydrogen-like model with a calculated band mass of 0.26 free-electron masses binds it by under 0.01 eV. (+1/0) is shallow: no deeper state of its electron was found, and a hydrogen-like model with a calculated band mass of 0.26 free-electron masses binds it by under 0.01 eV. No negative state was found to be stable in the gap.", "Counting from the valence-band top, the study from r²SCAN+rVV10's energies, in HSE06's gap of 1.1 eV, has (+2/+1) shallow, under 0.01 eV from the conduction-band bottom by a hydrogen-like model; (+1/0) shallow, under 0.01 eV from the conduction-band bottom by a hydrogen-like model.", "At a charge of +2, its 6 nearest In (at first 2.91 Å away) move about 0.2 Å outwards.", "In DD-RSH-CAM some of the charge is in a band at a charge of +1, so that state is left out.", "No run was made at a negative charge, since the search stops where PBEsol shows no level of the defect's own for more electrons, so such a state isn't ruled out.", "These further numbers aren't settled. A state at a charge of +1 isn't counted, since some of the charge is in a band. If it is counted, then by DD-RSH-CAM's own states, at +2 and +1, (+2/+1) lies 0.75 eV inside the conduction band. The energy of so spread an electron depends on the cell. At its one k-point, the perfect crystal's lowest empty level lies 0.66 eV above the conduction-band bottom, and the electron gains up to 0.22 eV by exchange with itself.", "The remaining notes are on the crystal's structure and ground state.", "The crystal's relaxation moved far from the starting structure.", "The crystal's relaxation began in space group C2/m with 10 atoms in the primitive cell, and ended within 0.03 Å of the higher symmetry of space group P-3m1.", "At its size, the gap in r²SCAN+rVV10 is typically 20 to 40% too narrow, by our tests, and can be under half the real one."]}, "run_times": {"this_property": ["Our DFT code, r²SCAN DFPT permittivity and Born charges with their ground state (5 atoms, 243 k-points, 576-point k-mesh for the density and further k-points of its own for the field's response): 28 s on 16 vCPUs (AMD EPYC).", "Our DFT code, RPA@r²SCAN dielectric matrix at one q-point with its ground state (5 atoms, 4 k-points, 1,061 empty bands, 150 eV screening cutoff): 8 s on 16 vCPUs (Intel Xeon).", "Our DFT code, DD-RSH-CAM single point (5 atoms, 144 k-points): 18 s on 16 vCPUs (Intel Xeon).", "Our DFT code, DD-RSH-CAM's screened stand-in single point with band energies (5 atoms, 144 k-points, bands at 3 k-points): 56 s on 16 vCPUs (Intel Xeon).", "Our DFT code, r²SCAN single point, 2 runs (5 atoms): 6 s (72 k-points) and 8 s (400 k-points) on 4 vCPUs (AMD EPYC).", "Our DFT code, r²SCAN single point with band energies, 4 runs (5 atoms, 243 k-points): from 6 s (bands at 26 k-points) to 8 s (bands at 140 k-points) on 4 vCPUs (AMD EPYC), summing to 27 s.", "Our DFT code, HSE06 single point with band energies (5 atoms, 144 k-points, bands at 3 k-points): 40 s on 16 vCPUs (Intel Xeon).", "Our DFT code, r²SCAN single point with band energies (5 atoms, 243 k-points, bands at 4 k-points): 4 s on 4 vCPUs (AMD EPYC).", "Our DFT code, r²SCAN DFPT Γ-point phonons, permittivity and Born charges with their ground state (5 atoms, 243 k-points, 576-point k-mesh for the density and further k-points of its own for the field's response): 51 s on 16 vCPUs (Intel Xeon).", "pydefect, finite-size charge corrections, 6 runs: 4 to 6 s each on 4 vCPUs (AMD EPYC), summing to 30 s.", "Its runs, timed or not, include those on the perfect crystal, and the semilocal search for the defect's structures."]}}